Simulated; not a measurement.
{"fragment": "Al(N(CH3)2)2(iPr-amd)", "formula": "AlC12H29N4", "abbreviations": {"iPr-amd": "N,N'-diisopropylacetamidinate, C8H17N2"}, "face": "NiAl(100)", "about": "Part of a network of reactions for the thermal atomic layer deposition of NiAl on itself. The slab was cut from the crystal at rev-vdW-DF2's lattice (a = 2.881 Å), and is 8.6 Å thick, with its lowest 57% of atoms held and Al outermost. In rev-vdW-DF2 its surface energy is 26% above that of the lowest face that was tried, (110), at chemical potentials midway between those of the film's equilibria with its two neighbouring solids. In rev-vdW-DF2's tests of this slab with Cl, CO and an adatom, a finer k-mesh than the energies' moved an energy of adsorption by up to 0.02 eV (1.4%), a wider cell (where the site was the same) by 0.007 eV (0.4%), and more held layers by 0.03 eV (1.9%), where the percentages are of those energies' mean size.", "method": "Plane-wave PAW DFT. rev-vdW-DF2 made the structures and vibrations, from starts that learned potentials proposed, and r²SCAN+rVV10, optB88-vdW and RPBE are single points on those structures. optB88-vdW is close kin to rev-vdW-DF2, so their agreement shows little, and RPBE has no dispersion, so it binds large fragments too weakly. A star marks what is adsorbed. Each fragment is alone in its cell on a clean face, where a film that grows is crowded and rough. Energies are electronic, with no zero-point energy unless they say so. The slab is Al72Ni54, with its lowest 72 atoms held, in a cell of 1.49 nm² by 30 Å, with a dipole correction. Its k-mesh is 2×2 shifted for structures and 3×3 shifted for energies, which are extrapolated from a Gaussian smearing of 0.2 eV. Each energy had a search for lower electronic states. rev-vdW-DF2's also tested for a magnet, and the other methods have spin only where it found one. Free molecules and solids were relaxed in rev-vdW-DF2 too, in cells and meshes of their own, and each method has one cutoff for them and the slab. Atoms count as bonded within 1.22 times the sum of their covalent radii plus 0.1 Å, and hollows of different stacking aren't told apart. Wavenumbers are with the slab held still, so by the reduced mass the stretch of a bond to one of its atoms is too low, by up to about half where that atom is much the lighter.", "search": "The learned potential PET-MAD relaxed 112 starts, which were made by docking it at random sites. It then tried 96 changes to the lowest. Another learned potential relaxed 144 more starts. DFT relaxed 5 of the proposed structures. Its state came from none of those searches' starts, but from a second search or a saddle's descent.", "known_errors": ["Against 9 binding energies of H, O and small molecules on Ru, Rh and Ir, derived from measurements, the mean absolute error was 0.33 eV (29% of the mean size) in rev-vdW-DF2, 0.49 (43%) in r²SCAN+rVV10, 0.33 (29%) in optB88-vdW and 0.29 (25%) in RPBE. In rev-vdW-DF2, all of them were too strong. RPBE's error is mostly that of NH₃ and two alkanes, which it binds too weakly or not at all. In rev-vdW-DF2, 7 differences between them of over 0.2 eV (0.61 on average) were 25% off, and 100% had the right sign. So rev-vdW-DF2 missed our pass mark (0.2 eV and 25%, with differences under 50% off and 85% right in sign). Trends between faces are barely tested. No measured case had a halogen, a precursor or a large ligand, or was on Mo or a compound.", "In all 26 whole reactions that were checked against tabulated enthalpies (of metal halides, carbonyls and RuO₄), all four methods put the way from the gaseous precursor to the film too far uphill, by a mean 1.6 to 1.9 eV a molecule (47% to 57% of the mean size). Their spread doesn't show this error, and how it's shared among the steps is unknown.", "A random 75 early fragments were searched again, about three times as hard and from another seed. In rev-vdW-DF2 that found a state over 0.1 eV lower (3% of a mean formation energy) in 6 of them, by at most 0.8 eV. The larger ones among them had had about 50 to 65 starts on PET-MAD, where later ones have 112."], "first_starts_that_became_something_else_on_PET-MAD": {"Al(N(CH3)2)(iPr-amd)* + N(CH3)2*": 3, "Al(N(CH3)2)2* + iPr-amd*": 2, "Al(iPr-amd)* + 2 N(CH3)2*": 1}, "adsorption_energy_eV": {"reaction": "Al(N(CH3)2)2(iPr-amd)(g) → Al(N(CH3)2)2(iPr-amd)*", "rev-vdW-DF2": -3.0, "r²SCAN+rVV10": -3.28, "optB88-vdW": -3.15, "RPBE": 0.05, "range": "3.33 eV, 141% of their mean size (0.28 eV without RPBE)", "signs": "differ, but only by RPBE's"}, "formation_energy_eV": {"reaction": "Al(solid) + 12 CH4(g) + 4 NH3(g) → Al(N(CH3)2)2(iPr-amd)* + 15.5 H2(g)", "rev-vdW-DF2": 5.77, "r²SCAN+rVV10": 6.86, "optB88-vdW": 5.18, "RPBE": 11.77, "range": "6.59 eV, 89% of their mean size (1.68 eV without RPBE)", "signs": "agree"}, "desorption": {"about": "Whole, by detailed balance with an ideal gas, assuming that every collision sticks with no barrier, on 15 sites a nm². It may react sooner. The adsorbate's atoms vibrate harmonically on a rigid slab, with imaginary modes and those under 50 cm⁻¹ raised to that, which understates the entropy of what is loosely bound.", "°C": [200, 300, 400], "rev-vdW-DF2_zero_point_change_on_adsorbing_eV": 0.02, "free_energy_of_adsorption_at_10_Pa_eV": {"rev-vdW-DF2": [-1.1, -0.69, -0.3], "r²SCAN+rVV10": [-1.37, -0.97, -0.57], "optB88-vdW": [-1.24, -0.84, -0.44]}, "log10_rate_constant_per_s": {"rev-vdW-DF2": [-8.0, -2.4, 1.4], "r²SCAN+rVV10": [-10.9, -4.9, -0.7], "optB88-vdW": [-9.5, -3.7, 0.3], "range": [2.9, 2.5, 2.1]}, "unbound_at_this_structure_or_too_weakly_bound_for_a_rate_in": ["RPBE"]}, "in_rev-vdW-DF2": {"bonded": "Al to 3 Al; C to 1 Al; N to 1 Al (×2); N to 2 Al", "bonds_to_the_slab_Å": {"Al1–Al(s)": [2.59, 3.04, 3.06], "C6–Al(s)": [2.19], "N7–Al(s)": [2.04], "N18–Al(s)": [2.02, 2.08], "N42–Al(s)": [2.0]}, "own_bonds_Å": {"C2–C6": 1.53, "Al1–N7": 2.06, "C6–N7": 1.53, "N7–C8": 1.52, "C8–C10": 1.53, "C8–C14": 1.53, "C6–N18": 1.55, "N18–C19": 1.53, "C19–C21": 1.53, "C19–C25": 1.53, "Al1–N33": 1.83, "C29–N33": 1.45, "N33–C34": 1.45, "Al1–N42": 2.06, "C38–N42": 1.48, "N42–C43": 1.49}, "bader_charge_e": "not given, as its basins were doubtful", "work_function_eV": {"clean": 4.24, "with_it": 3.47}, "largest_move_of_a_slab_atom_Å": 0.22, "wavenumbers_cm-1": "51 59 67 81 89 93 108 129 137 153 172 175 182 188 192 204 208 217 227 239 239 249 262 264 274 282 296 307 311 321 331 335 347 365 377 380 396 415 437 457 472 486 508 563 594 625 645 706 754 784 821 870 877 892 896 899 919 933 963 1003 1014 1045 1053 1065 1065 1078 1080 1094 1100 1106 1115 1122 1126 1134 1143 1155 1189 1243 1280 1306 1321 1327 1345 1350 1357 1369 1371 1381 1391 1393 1400 1402 1411 1414 1418 1420 1421 1425 1428 1431 1437 1442 1445 1449 1453 1454 1464 1474 1478 2754 2807 2816 2827 2836 2842 2859 2860 2916 2924 2926 2930 2933 2954 2954 2955 2967 2973 2977 2981 2997 3009 3019 3026 3029 3046 3055 3059 3099", "poses_and_their_eV_above_it_on_the_structures_mesh": [["Al to 3 Al; C to 1 Al; N to 1 Al (×2); N to 2 Al", 0.0], ["Al to 1 Al; N to 1 Al (×2)", 0.11], ["Al to 2 Al; N to 1 Al (×2)", 0.17], ["C to 1 Al; N to 1 Al (×3)", 0.48], ["N to 1 Al (×2)", 0.56]], "structure_Å": "Al1 0.00 0.00 2.30; C2 -0.55 3.31 3.02; H3 0.22 2.59 3.33; H4 -1.16 3.51 3.91; H5 -0.04 4.25 2.75; C6 -1.32 2.74 1.83; N7 -1.62 1.25 2.00; C8 -2.77 0.90 2.93; H9 -3.64 1.46 2.54; C10 -3.12 -0.59 2.91; H11 -2.46 -1.17 3.57; H12 -4.16 -0.73 3.22; H13 -3.01 -1.03 1.90; C14 -2.57 1.26 4.41; H15 -1.76 0.66 4.83; H16 -2.36 2.31 4.60; H17 -3.50 1.01 4.95; N18 -2.56 3.60 1.50; C19 -3.35 4.46 2.49; H20 -3.94 5.07 1.78; C21 -2.58 5.50 3.31; H22 -1.72 5.91 2.75; H23 -3.26 6.34 3.51; H24 -2.22 5.13 4.28; C25 -4.43 3.77 3.33; H26 -5.11 4.56 3.69; H27 -4.04 3.24 4.21; H28 -5.03 3.08 2.73; C29 -0.13 -2.23 4.09; H30 -0.87 -2.50 4.87; H31 0.83 -2.71 4.37; H32 -0.46 -2.68 3.14; N33 0.01 -0.79 3.95; C34 0.46 -0.19 5.19; H35 1.44 -0.60 5.52; H36 -0.24 -0.38 6.03; H37 0.57 0.90 5.10; C38 2.48 1.90 2.75; H39 2.31 1.89 3.84; H40 2.04 2.81 2.32; H41 3.58 1.95 2.59; N42 1.93 0.68 2.12; C43 2.71 -0.45 2.69; H44 2.67 -0.43 3.79; H45 3.77 -0.37 2.39; H46 2.32 -1.42 2.35; Al(s) 0.01 -1.37 0.10; Al(s) 2.02 0.72 0.12; Al(s) -1.92 0.72 0.05; Al(s) -0.07 2.79 0.04; Al(s) -3.83 2.85 0.03; Al(s) -2.00 4.76 -0.05"}, "run_times": ["a search for a fragment's poses with the learned potential PET-MAD (172 atoms): 1,529 s on 16 vCPUs (AMD EPYC).", "relaxations with a learned potential, and not DFT (172 atoms): 53 s on one shared H100.", "rev-vdW-DF2 relaxation of a slab, 6 runs (126 to 172 atoms): 69 to 1,571 s each on 16 vCPUs (AMD EPYC, Intel Xeon).", "rev-vdW-DF2 single point on a slab, with a search for lower electronic states, 3 runs (126 to 172 atoms): 56 to 1,028 s each on 16 vCPUs (Intel Xeon).", "r²SCAN+rVV10 single point on a slab, with a search for lower electronic states, 2 runs (126 to 172 atoms): 351 to 742 s each on 16 vCPUs (AMD EPYC, Intel Xeon).", "optB88-vdW single point on a slab, with a search for lower electronic states, 2 runs (126 to 172 atoms): 435 to 494 s each on 16 vCPUs (Intel Xeon).", "RPBE single point on a slab, with a search for lower electronic states, 2 runs (126 to 172 atoms): 72 to 76 s each on 16 vCPUs (AMD EPYC).", "rev-vdW-DF2 force constants of an adsorbate by finite differences in the DFT code, 8 runs (172 atoms): 953 to 4,823 s each on 16 vCPUs (AMD EPYC, Intel Xeon)."]}